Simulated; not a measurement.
{"material": "amorphous SiO₂/largely crystalline HfO₂ with an oxide layer of 50% Sr and 50% Zr, at 10.9×10¹⁴ cations/cm²", "family": "thinner and thicker dipole layers between amorphous silica and largely crystalline hafnia", "design": {"dopant": "Zr", "codopant": "Sr", "share": 50, "cations": 12}, "added_cations_1e14_per_cm2": {"Sr": 5.44, "Zr": 5.44}, "method": "Learned potentials made this structure. NEP89 quenched the two films, and PET-MAD relaxed them, and then, with every mass set to 25 u, melted the middle of the stack at 5000 K, held it at 3200 K for 4.5 ps, cooled it to 1400 K in 9 ps and then to 100 K, and relaxed it. r²SCAN at 500 eV (PAW, Γ point, dipole correction) then relaxed it for up to 12 steps, towards 0.12 eV/Å. Atoms tagged 0 stayed where the potentials put them, and those tagged 2 moved as one body. The undoped stacks' and crystalline oxides' values were calculated beforehand in the DFT code, with the same PAW files. A threshold shift is the vacuum step of a blank, which is the same stack with a layer of HfO₂, less this stack's. The blank's layer has as many cations as this one. What HSE06 adds to the blank is taken from a blank with eight. No cell was tested for whether bonds still join the silica to the hafnia.", "check_against_measurements": "At this dose the method failed its check. With La, Al and Y, mean shifts from the blank were 0.37 V off, where predicting no shift gives 0.29, though the three came out in the measured order. From the stack with no layer, which wasn't the check's zero, they were 0.20 V off. The measured values were interpolated or scaled from other doses, and the other elements and quantities are unchecked at this one. Measured with Sr alone, in other stacks: the most negative of five caps of unknown dose (Kirsch et al., Applied Physics Letters, 2008), whose shifts were 0.25 to 0.6 V in size (Sivasubramani et al., VLSI Symposium 2007). No measured shift was compared for Zr.", "limits": "There is no silicon channel, gate metal or fixed charge, and the layer was put at the interface by hand. The potentials have no explicit long-range electrostatics. PET-MAD's energies favour large dipoles more than r²SCAN's do, so it probably exaggerates differences between layers. The slab's free faces can set its gap. The melt's height is fixed by an assumed volume for each oxide, which the added thickness mostly repeats.", "note": "This is one small glass. Its step scatters from glass to glass by 0.6 to 1.2 V, depending on the layer, so only the mean of many is a prediction. A state's shares are as the DFT code divides it among the atoms, and another division would give other shares.", "zero_of_the_shifts": "The blank only adds HfO₂ to HfO₂, which should shift nothing, yet its vacuum step lies 0.41 ± 0.05 V from that of the stack with no layer, for an unknown cause. So the zero of these shifts is unsure by about that much, and those from the blank were mostly more negative than the measured ones.", "threshold_shift_of_all_cells_V": {"mean": -0.906, "standard_error": 0.074, "cells": 127, "mean_from_the_stack_with_no_layer": -0.501}, "r2SCAN": {"vacuum_step_hafnia_less_silica_eV": -0.72, "slab_gap_eV": 3.528, "highest_filled_state_shares": {"Si": 0.07, "O": 0.93, "Hf": 0.0, "Sr": 0.0, "Zr": 0.0}, "lowest_empty_state_shares": {"Si": 0.0, "O": 0.4, "Hf": 0.58, "Sr": 0.0, "Zr": 0.02}, "threshold_shift_V": -0.893, "largest_force_left_eV_per_angstrom": 0.114, "dopants": {"Sr": {"effective_coordination_number": 5.41, "oxygen_bond_angstrom": 2.532, "share_of_its_oxygens_on_Si": 0.67, "share_of_its_oxygens_on_Hf": 0.15}, "Zr": {"effective_coordination_number": 5.28, "oxygen_bond_angstrom": 2.087, "share_of_its_oxygens_on_Si": 0.12, "share_of_its_oxygens_on_Hf": 0.68}}, "Si_O_Si_bridges": 43, "oxygens_on_one_Si": 10, "O_O_bonds": 0}, "structure_from_the_learned_potentials": {"cell_angstrom": [10.5, 10.5, 30.0], "elements": "Si O Si O O Si Si O Si O O O O Si O Si O O O O Si O Si O O Si Si Si O O O O Si O O Si O O O Si O O O Si O Si O O O O O O O Si Si O O O O O O O Si Si Si O Si O O Si O O Hf Hf Hf Hf Hf O O O Hf Hf O Hf Hf O O O O O O Hf O O O O O O Hf Hf O Hf O O O O O O Hf O O O Hf O Hf O Hf Hf O O O O O Hf O Hf O O O O O Hf Hf O Hf Hf O O O O O O O O Sr Zr O O Zr O O O Zr O Sr Sr O O Zr O Zr O O O Zr O O Sr O O Sr Sr O O", "tags": "111100101001000000000101111000010101001010100010101100110001111111110011222122222111221121121212111112121112121222121121221212121221122121112122111111111111111111111111111111", "positions_angstrom": [[7.007, 4.761, 8.987], [5.269, 3.026, 11.955], [1.637, 1.334, 11.623], [9.775, 9.327, 13.332], [0.617, 8.298, 5.653], [5.634, 7.336, 8.333], [6.32, 3.37, 13.14], [6.863, 6.361, 8.783], [6.864, 9.71, 10.852], [8.092, 10.269, 7.729], [0.619, 5.64, 5.788], [4.756, 7.691, 9.618], [3.835, 1.949, 5.162], [0.667, 4.243, 6.618], [4.625, 6.351, 7.507], [8.202, 0.136, 6.134], [4.425, 3.103, 7.404], [7.179, 9.641, 5.322], [0.771, 4.534, 8.217], [8.822, 2.155, 8.363], [4.677, 1.736, 8.242], [5.673, 4.121, 9.587], [8.435, 2.931, 6.996], [3.063, 0.89, 11.962], [1.926, 5.111, 12.784], [1.891, 4.494, 11.339], [4.585, 3.362, 10.53], [1.352, 7.004, 6.248], [7.817, 1.752, 6.011], [5.42, 7.312, 5.161], [9.778, 3.491, 6.296], [10.465, 8.659, 10.14], [3.579, 0.453, 5.805], [9.438, 4.519, 12.551], [2.006, 3.444, 6.186], [3.988, 8.896, 10.455], [9.753, 10.49, 5.654], [1.272, 7.04, 7.882], [3.599, 8.29, 11.869], [5.799, 8.831, 5.727], [2.613, 9.296, 9.605], [2.869, 7.014, 5.7], [1.249, 2.963, 11.256], [7.788, 0.97, 8.777], [6.238, 1.427, 8.566], [0.658, 9.84, 6.15], [8.094, 4.503, 10.227], [2.009, 0.063, 5.596], [9.55, 6.572, 9.054], [0.725, 9.852, 7.759], [7.803, 0.563, 10.357], [1.747, 9.607, 14.315], [3.978, 0.544, 7.383], [3.627, 3.347, 6.008], [9.083, 7.72, 10.135], [0.834, 0.609, 10.285], [5.976, 8.555, 7.32], [4.214, 4.76, 5.409], [7.401, 4.099, 7.519], [6.878, 9.367, 12.394], [7.733, 8.602, 9.951], [4.063, 2.069, 9.696], [8.312, 5.231, 11.714], [0.578, 5.988, 8.926], [0.314, 10.327, 13.992], [3.38, 4.399, 10.708], [1.056, 9.731, 9.404], [8.693, 6.82, 11.487], [4.566, 9.791, 5.244], [4.319, 6.324, 5.904], [0.526, 1.11, 12.917], [1.136, 5.694, 10.423], [7.003, 4.606, 23.307], [9.591, 2.853, 24.406], [4.34, 9.855, 24.399], [3.067, 8.048, 18.863], [9.593, 9.852, 24.403], [8.444, 1.106, 24.831], [5.594, 6.354, 22.823], [2.873, 6.355, 23.018], [1.757, 4.606, 23.31], [5.41, 6.255, 20.613], [4.1, 6.23, 18.949], [5.53, 2.852, 20.704], [9.59, 6.351, 24.405], [5.634, 4.608, 24.782], [9.079, 6.073, 19.845], [4.242, 4.343, 20.46], [0.384, 8.108, 24.772], [10.189, 0.24, 15.487], [6.74, 4.619, 21.142], [1.757, 8.106, 23.302], [9.33, 5.24, 17.365], [8.443, 4.606, 24.834], [7.099, 9.966, 19.221], [0.384, 4.601, 24.78], [9.578, 1.104, 21.12], [1.648, 1.104, 21.086], [0.327, 9.922, 20.71], [2.885, 1.054, 19.068], [1.774, 9.717, 19.263], [7.006, 8.1, 23.304], [6.764, 7.999, 21.013], [2.87, 2.858, 23.022], [6.477, 6.497, 15.231], [4.2, 2.524, 18.121], [1.785, 8.3, 16.964], [0.346, 2.848, 22.824], [8.126, 4.57, 18.805], [8.124, 6.352, 23.012], [6.718, 6.217, 18.954], [5.591, 2.864, 22.823], [7.007, 1.106, 23.304], [2.87, 9.856, 23.01], [8.255, 1.231, 19.654], [5.633, 1.107, 24.771], [0.46, 2.784, 20.697], [5.519, 9.833, 20.634], [8.444, 8.098, 24.831], [1.751, 4.927, 17.23], [8.119, 2.857, 23.017], [3.194, 8.109, 24.829], [9.366, 3.087, 19.481], [4.341, 2.857, 24.408], [1.475, 8.172, 21.28], [1.754, 1.105, 23.304], [4.281, 8.152, 20.561], [3.193, 1.104, 24.83], [9.722, 8.141, 17.804], [0.342, 9.857, 22.818], [5.634, 8.106, 24.775], [8.14, 7.918, 19.155], [0.399, 6.493, 17.145], [3.193, 4.609, 24.839], [4.342, 6.356, 24.408], [0.316, 6.581, 20.735], [5.593, 9.851, 22.816], [1.475, 6.724, 19.101], [4.367, 1.144, 20.601], [9.511, 8.429, 20.574], [0.349, 6.351, 22.825], [2.164, 0.578, 17.194], [0.384, 1.1, 24.778], [8.116, 9.853, 23.022], [8.628, 5.226, 14.959], [3.222, 8.827, 15.447], [6.986, 8.185, 17.373], [3.414, 7.192, 14.513], [5.74, 6.376, 16.966], [6.851, 2.752, 19.114], [4.409, 9.986, 18.734], [6.904, 4.964, 12.642], [5.684, 2.95, 16.67], [9.853, 0.235, 18.764], [7.664, 0.082, 14.275], [2.63, 4.958, 14.976], [7.548, 2.34, 13.21], [4.334, 7.996, 17.161], [0.493, 9.984, 17.246], [6.99, 4.378, 17.033], [5.793, 9.758, 17.224], [5.085, 9.67, 15.322], [5.591, 3.403, 14.609], [1.864, 2.832, 19.221], [3.159, 4.389, 18.499], [5.315, 9.933, 10.375], [0.348, 6.366, 15.212], [9.307, 2.334, 11.484], [1.092, 4.671, 21.141], [6.545, 1.096, 16.652], [1.25, 7.513, 12.805], [5.482, 7.386, 13.122], [6.85, 1.093, 21.2], [4.401, 4.716, 16.799]]}, "structure_after_r2SCAN": {"cell_angstrom": [10.5, 10.5, 30.0], "elements": "Si O Si O O Si Si O Si O O O O Si O Si O O O O Si O Si O O Si Si Si O O O O Si O O Si O O O Si O O O Si O Si O O O O O O O Si Si O O O O O O O Si Si Si O Si O O Si O O Hf Hf Hf Hf Hf O O O Hf Hf O Hf Hf O O O O O O Hf O O O O O O Hf Hf O Hf O O O O O O Hf O O O Hf O Hf O Hf Hf O O O O O Hf O Hf O O O O O Hf Hf O Hf Hf O O O O O O O O Sr Zr O O Zr O O O Zr O Sr Sr O O Zr O Zr O O O Zr O O Sr O O Sr Sr O O", "tags": "111100101001000000000101111000010101001010100010101100110001111111110011222122222111221121121212111112121112121222121121221212121221122121112122111111111111111111111111111111", "positions_angstrom": [[7.095, 4.778, 8.97], [5.167, 3.184, 11.997], [1.819, 1.379, 11.393], [10.04, 9.536, 13.071], [0.617, 8.298, 5.653], [5.634, 7.336, 8.333], [6.441, 3.454, 12.997], [6.863, 6.361, 8.783], [6.93, 9.743, 10.788], [8.092, 10.269, 7.729], [0.619, 5.64, 5.788], [4.808, 7.757, 9.638], [3.835, 1.949, 5.162], [0.667, 4.243, 6.618], [4.625, 6.351, 7.507], [8.202, 0.136, 6.134], [4.425, 3.103, 7.404], [7.179, 9.641, 5.322], [0.771, 4.534, 8.217], [8.822, 2.155, 8.363], [4.677, 1.736, 8.242], [5.836, 4.079, 9.628], [8.435, 2.931, 6.996], [3.163, 0.67, 11.63], [2.127, 5.171, 12.692], [2.037, 4.584, 11.234], [4.634, 3.448, 10.49], [1.352, 7.004, 6.248], [7.817, 1.752, 6.011], [5.42, 7.312, 5.161], [9.778, 3.491, 6.296], [10.511, 8.705, 10.121], [3.579, 0.453, 5.805], [9.624, 4.546, 12.406], [2.006, 3.444, 6.186], [4.036, 9.018, 10.465], [9.753, 10.49, 5.654], [1.272, 7.04, 7.882], [3.739, 8.378, 11.889], [5.799, 8.831, 5.727], [2.637, 9.269, 9.58], [2.869, 7.014, 5.7], [1.506, 3.024, 11.061], [7.788, 0.97, 8.777], [6.238, 1.427, 8.566], [0.658, 9.84, 6.15], [8.289, 4.536, 10.092], [2.009, 0.063, 5.596], [9.57, 6.623, 9.006], [0.725, 9.852, 7.759], [7.873, 0.58, 10.341], [2.023, 9.782, 14.076], [3.978, 0.544, 7.383], [3.627, 3.347, 6.008], [9.138, 7.772, 10.093], [0.887, 0.691, 10.131], [5.976, 8.555, 7.32], [4.214, 4.76, 5.409], [7.401, 4.099, 7.519], [7.006, 9.368, 12.307], [7.777, 8.621, 9.88], [4.088, 2.146, 9.687], [8.479, 5.239, 11.586], [0.58, 5.996, 8.906], [0.599, 10.507, 13.754], [3.494, 4.583, 10.512], [1.098, 9.752, 9.367], [8.773, 6.857, 11.435], [4.566, 9.791, 5.244], [4.319, 6.324, 5.904], [0.798, 1.305, 12.727], [1.169, 5.755, 10.391], [7.526, 5.226, 22.823], [10.113, 3.473, 23.921], [4.862, 10.476, 23.914], [3.524, 8.633, 18.53], [10.115, 10.473, 23.919], [8.966, 1.727, 24.347], [6.116, 6.974, 22.338], [3.395, 6.975, 22.534], [2.279, 5.226, 22.825], [5.932, 6.869, 20.178], [4.585, 6.855, 18.597], [5.928, 3.437, 20.188], [10.112, 6.972, 23.921], [6.157, 5.229, 24.298], [9.524, 6.693, 19.457], [4.723, 5.013, 20.17], [0.906, 8.728, 24.287], [10.491, 0.555, 15.183], [7.279, 5.205, 20.59], [2.279, 8.727, 22.818], [9.889, 5.798, 17.043], [8.965, 5.226, 24.349], [7.555, 10.535, 18.78], [0.906, 5.222, 24.295], [10.048, 1.704, 20.672], [2.118, 1.72, 20.603], [0.773, 10.521, 20.252], [3.323, 1.672, 18.73], [2.228, 10.307, 18.823], [7.528, 8.721, 22.819], [7.281, 8.607, 20.575], [3.392, 3.478, 22.538], [6.993, 6.973, 14.792], [4.743, 3.17, 18.088], [2.325, 8.842, 16.607], [0.868, 3.468, 22.339], [8.584, 5.195, 18.435], [8.647, 6.972, 22.527], [7.195, 6.882, 18.463], [6.113, 3.484, 22.338], [7.529, 1.726, 22.82], [3.392, 10.477, 22.526], [8.737, 1.824, 19.194], [6.155, 1.728, 24.286], [0.909, 3.408, 20.237], [5.999, 10.449, 20.205], [8.966, 8.719, 24.347], [2.296, 5.486, 16.734], [8.641, 3.478, 22.533], [3.716, 8.73, 24.344], [9.805, 3.676, 19.052], [4.863, 3.478, 23.924], [1.998, 8.765, 20.771], [2.276, 1.726, 22.82], [4.795, 8.778, 20.166], [3.716, 1.724, 24.345], [10.272, 8.671, 17.434], [0.864, 10.477, 22.334], [6.156, 8.726, 24.29], [8.626, 8.536, 18.683], [0.927, 7.031, 16.692], [3.715, 5.229, 24.355], [4.864, 6.977, 23.923], [0.786, 7.187, 20.274], [6.115, 10.472, 22.331], [2.016, 7.174, 18.676], [4.82, 1.708, 20.305], [9.997, 9.022, 20.142], [0.871, 6.971, 22.34], [2.541, 1.326, 16.855], [0.906, 1.721, 24.293], [8.638, 10.473, 22.537], [9.088, 5.644, 14.708], [3.72, 9.089, 15.002], [7.497, 8.81, 16.831], [4.085, 7.283, 14.475], [6.194, 6.942, 16.504], [7.311, 3.337, 18.589], [4.83, 10.629, 18.36], [7.05, 4.979, 12.412], [6.216, 3.481, 16.581], [10.298, 0.776, 18.34], [7.93, 0.106, 14.097], [3.345, 4.936, 14.667], [7.588, 2.35, 12.917], [4.826, 8.574, 16.84], [1.024, 10.523, 16.874], [7.521, 4.981, 16.621], [6.188, 10.307, 16.85], [5.426, 10.188, 14.961], [5.831, 3.721, 14.481], [2.302, 3.475, 18.791], [3.564, 5.086, 18.209], [5.391, 10.005, 10.317], [0.653, 6.937, 14.795], [9.478, 2.353, 11.343], [1.58, 5.279, 20.675], [6.955, 1.615, 16.331], [1.399, 7.642, 12.606], [5.794, 7.283, 12.71], [7.339, 1.744, 20.708], [4.937, 5.22, 16.605]]}, "run_times": ["melt and quench of 2 cells with the learned potential PET-MAD, 64 runs (174 atoms): 2,868 to 5,263 s each on 4 vCPUs (AMD EPYC, Intel Xeon).", "r²SCAN relaxation, 127 runs (174 atoms): 126 to 1,047 s each on 16 vCPUs (AMD EPYC, Intel Xeon).", "HSE06 single point, 4 runs (174 atoms): 421 to 773 s each on 16 vCPUs (AMD EPYC)."]}